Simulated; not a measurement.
{"formula": "Yb8Ge3Sb5", "space_group": "I4/mmm", "property": "Mössbauer parameters", "of": {"nucleus": "121Sb"}, "method": {"name": "r²SCAN+rVV10", "program": "dft", "known_error": "In our tests its isomer shifts missed 16 measured ones by 0.5 mm/s on average, and its quadrupole couplings missed 83 measured ones of various elements, three of them Sb's, by 10% in the median."}, "notes": ["The parameters are for atoms at rest. Velocities are for the γ ray of 37.13 keV. The coupling is eQVzz, for the ground level's tabulated quadrupole moment Q of −543 mb (Stone, IAEA, INDC(NDS)-0833, 2021). A site's number counts its element's sites in the structure's order.", "The hyperfine field rests on the calculated magnetic order, leaves out its orbital and dipolar parts, and isn't given as a value. At Sb in Pd₂MnSb it was 15% too large (Phys. Rev. C 13, OSTI 7362589).", "The isomer shift is against InSb, from the density at the nucleus by a straight line that is fitted to the measured shifts of 16 sites. In our tests that line put InSb itself at +0.47 mm/s, and not at zero. How well it ranks similar crystals hasn't been tested.", "Spin–orbit coupling is left out, which can move the gradients at and beside Yb and Sb. In our tests it moved some heavy elements' by next to nothing, and Bi's in Bi₂Se₃ by over half.", "The gradients are those of the magnetic state, whose order, uneven filling of the orbitals or slight distortion can give a site a gradient or an asymmetry that the structure's symmetry forbids.", "A range runs over a site's atoms, which the magnetic state makes differ.", "The remaining notes are on the crystal's structure and ground state.", "r²SCAN binds trivalent Yb too weakly, by about 0.6 eV for each Yb atom beyond its usual error, and divalent YbCl₂ by 0.4, in our tests against measurement.", "r²SCAN puts ytterbium's filled 4f states too high, which often closes a gap, and then makes its magnetic order unreliable."], "caution": "The crystal's structure or ground state is in some doubt; see the notes after the results.", "values": {"sites": {"Sb1": {"isomer_shift_mm_per_s": 0.61, "quadrupole_coupling_mm_per_s": -12.75, "Vzz_1e21_V_per_m2": 29.1, "asymmetry": 0.01, "Vzz_axis": "along c (towards a neighbouring Sb)", "contact_hyperfine_field_T": null}, "Sb2": {"isomer_shift_mm_per_s": 1.48, "quadrupole_coupling_mm_per_s": 3.53, "Vzz_1e21_V_per_m2": -8.06, "asymmetry": 0.26, "Vzz_axis": "at right angles to c", "contact_hyperfine_field_T": null}, "Sb3": {"isomer_shift_mm_per_s": 1.48, "quadrupole_coupling_mm_per_s": -5.15, "Vzz_1e21_V_per_m2": 11.7, "asymmetry": {"from": 0.4, "to": 0.41}, "Vzz_axis": "along c", "contact_hyperfine_field_T": null}}, "mean_isomer_shift_mm_per_s": 1.31}, "structure": {"cell": {"a": 15.793, "c": 6.76}, "sites": [["Yb", "8h", 0.375, 0.375, 0], ["Yb", "8i", 0.1859, 0, 0], ["Yb", "16k", 0.1461, 0.6461, 0.25], ["Ge", "4d", 0, 0.5, 0.25], ["Ge", "8i", 0.3815, 0, 0], ["Sb", "4e", 0, 0, 0.2424], ["Sb", "8h", 0.195, 0.195, 0], ["Sb", "8j", 0.2319, 0.5, 0]], "relaxed_in": "r²SCAN+rVV10", "starting_structure": "a measured one from the Crystallography Open Database"}, "ground_state": {"method": "r²SCAN+rVV10", "program": "dft", "energy_above_hull_meV_per_atom": 5, "magnetic_order": "ferrimagnetic", "kind_of_order_is_decided_in_this_method": false}, "notes_on_the_results": {"notes": ["At Sb1 the calculation gives a contact hyperfine field of +0.7 T, counted as positive along the crystal's net spin moment.", "At Sb2 the calculation gives a contact hyperfine field of −0.1 T, counted as positive along the crystal's net spin moment.", "At Sb3 the calculation gives a contact hyperfine field of +0.1 T, counted as positive along the crystal's net spin moment.", "The remaining notes are on the crystal's structure and ground state.", "The magnetic order is undecided, since the lowest states are too close to rank with confidence. DFT often gives a metal weak moments that the real one lacks, so this one's may not be real.", "Its moment on Yb probably comes from its 4f states lying too high, since divalent Yb has none."]}, "run_times": {"this_property": ["r²SCAN+rVV10 single point with electric field gradients, with its SCF unconverged, 6 runs (32 atoms, spin-polarised): from 18 min (80 k-points) to 86 min (120 k-points) on 16 vCPUs (Intel Xeon), summing to 5.4 h.", "r²SCAN+rVV10 single point with electric field gradients, 3 runs (32 atoms, spin-polarised): from 99 min (80 k-points) to 2.6 h (120 k-points) on 32 vCPUs (Intel Xeon), summing to 6.0 h.", "r²SCAN+rVV10 single point, with its SCF unconverged, 2 runs (32 atoms, 160 k-points, spin-polarised): 76 to 80 min each on 16 vCPUs (Intel Xeon).", "r²SCAN+rVV10 single point, out of memory (32 atoms, 160 k-points, spin-polarised): 3 s on 32 vCPUs (Intel Xeon).", "Together these used 320 vCPU-hours."]}}